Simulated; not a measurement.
{"series": "the O vacancy + H₂ → 2 H on its cations, at the vacancy that O134 leaves in a stack of amorphous Al₂O₃ on amorphous InGa₃Zn₂O₈, and in stacks made from the same glass, by the channel's share of In among In and Ga", "what_changes": "the channel's share of In among In and Ga, and with it the glass's own bonds and built-in field, as it rearranged when its cations were replaced. So a change between members is partly an accident of this small cell, and needn't have the sign of the mean over a film", "about": "These values are gathered from the members' own records, and the series may have further members that aren't given here. A pair of members is compared in the methods that have both. The methods disagree on it if two put it in opposite orders, each by more than any stated margin, and it's otherwise too close to tell if one is within that margin. Signs are counted likewise. A percentage is null where the mean size is within the margin. Agreement between methods doesn't show that they're right.", "quantities": [{"quantity": "the reverse barrier, in eV", "methods_and_checks": ["Plane-wave PAW DFT, with waves that fade out about a cutoff of 510 eV and end at 561, the one k-point (¼, ¼, ¼) and 0.01 eV of Gaussian smearing. A learned potential proposed each route, and r²SCAN and HSE06 each relaxed its ends and its elastic band, unless a member's note says otherwise. The other hybrids are single points on HSE06's path, and the other functionals on r²SCAN's. Each member has its own lowest route, so the partner atoms can differ, as well as what the series changes. A route has a start and an end. Each is this route's own local minimum, with the reactants or the products side by side, and their lowest form can lie well under it. A site alone was relaxed once from the clean stack's structure, with no search for lower forms. Against 10 measured activation energies of H₂'s reaction with dangling bonds and of the H's loss, with zero-point terms, HSE06 was 0.35 eV off on average (16% of their size). That missed our marks, but beat predicting no change between like cases. The others' mean misses were: HISS 0.36 eV (17%), r²SCAN 0.39 eV (18%). At the Si and Ge of a channel, its barriers counted from H₂ in the gas were on average 0.33 eV too low (21%), and its energies to free an H atom 0.48 eV too high (18%). Some of the measured barriers count from H₂ dissolved in the oxide, which could move that first error by 0.1 eV (6%) either way. Those are all in Si, SiGe, SiC or SiO₂, and no other material's, passivant's or step's energy was checked."], "members": [{"member": "25%: a vacancy of O, with amorphous InGa₃Zn₂O₈", "note": "In r²SCAN another route's start, with the reactants placed otherwise, lies 0.74 eV under this one's, so the barrier from there is that much higher.", "HSE06": 2.13, "HISS": 2.37, "r²SCAN": 2.12, "r²SCAN+rVV10": 2.1, "RPBE": 1.93}, {"member": "50%: a vacancy of O, with amorphous InGaZnO₄", "note": "In HSE06 the program warned that an end may lie above its minimum, which would make the barrier from it too low. In HSE06 and r²SCAN an atom over 5 Å away moves by over 0.4 Å between the ends, so the energies may include a change in the stack itself. The two paths differ in whether In22–O65, In25–O117, Zn43–O85, Zn44–O104, Zn53–O102, Ga6–O258, In39–O102, Zn44–O264 and Zn53–O129 change, so some of the functionals' spread may come from that. ", "HSE06": 0.88, "HISS": 0.88, "r²SCAN": 0.92, "r²SCAN+rVV10": 0.92, "RPBE": 1.23}], "agreement": {"margin": 0.05, "all methods": {"on_each_member's_sign": {"agree": 2, "disagree": 0}, "on_each_pair's_order": {"agree": 1, "disagree": 0}}, "HISS against HSE06": {"on_each_member's_sign": {"agree": 2, "disagree": 0}, "on_each_pair's_order": {"agree": 1, "disagree": 0}, "mean_difference": 0.12, "mean_absolute_difference_as_percent_of_the_mean_size": 8.0, "mean_absolute_difference_in_changes_between_members_as_percent_of_their_mean_size": 19.2}, "r²SCAN against HSE06": {"on_each_member's_sign": {"agree": 2, "disagree": 0}, "on_each_pair's_order": {"agree": 1, "disagree": 0}, "mean_difference": 0.015, "mean_absolute_difference_as_percent_of_the_mean_size": 1.7, "mean_absolute_difference_in_changes_between_members_as_percent_of_their_mean_size": 4.0}, "r²SCAN+rVV10 against HSE06": {"on_each_member's_sign": {"agree": 2, "disagree": 0}, "on_each_pair's_order": {"agree": 1, "disagree": 0}, "mean_difference": 0.005, "mean_absolute_difference_as_percent_of_the_mean_size": 2.3, "mean_absolute_difference_in_changes_between_members_as_percent_of_their_mean_size": 5.6}, "RPBE against HSE06": {"on_each_member's_sign": {"agree": 2, "disagree": 0}, "on_each_pair's_order": {"agree": 1, "disagree": 0}, "mean_difference": 0.075, "mean_absolute_difference_as_percent_of_the_mean_size": 18.3, "mean_absolute_difference_in_changes_between_members_as_percent_of_their_mean_size": 44.0}}}]}